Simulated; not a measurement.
{"formula": "MgSn(BO3)2", "space_group": "R-3", "property": "point defect", "of": {"defect": "O vacancy"}, "method": {"name": "DD-RSH-CAM supercell at one k-point, with the atoms held where r²SCAN left them after a search in PBEsol, and corrected for its size", "program": "VASP 6.6.1, with our DFT code for the band gap and the permittivities, and pydefect 0.10.1 for the correction", "known_error": "Seven anion vacancies' levels were 0.2 eV from measured ones on average."}, "notes": ["Charges from +2 to 0 were calculated, in a supercell of 110 atoms whose images lie 10.3 Å apart. There, at one mean-value k-point, away from Γ, VASP relaxed five defect structures with PBEsol, and then, with r²SCAN, the best at each charge that the defect held. A relaxation stops, often at its first step in the second functional, once it is predicted to gain under 4 meV more in the first or 8 meV in the second, and that gain is counted. One that runs out of steps may have up to 50 meV left. The size correction (after Kumagai and Oba) uses a static permittivity of 7.4 to 8.4 by axis.", "VASP then ran DD-RSH-CAM on three of the defect's structures and on the perfect cell, with the atoms held. Those are the states that were stable in r²SCAN or might become so, and the hybrid hasn't tested any other charge. The valence-band top is the perfect cell's highest level, moved by r²SCAN's step from its k-point to the true top, and the gap of 7.9 eV is DD-RSH-CAM's by our DFT code. These values leave out spin–orbit coupling, which hardly changes the ground state's gap. DD-RSH-CAM's share of exact exchange falls from 100% at short range to 32% at long range, which is the inverse of the crystal's electronic permittivity, and is half way between at 0.3 Å.", "In our tests on nine oxides of Zn, Cd or main-group metals, DD-RSH-CAM's gap was always wider than the measured one, by 0.7 eV on average. So this gap may be too wide, and levels may lie nearer one edge or both than is given.", "The remaining notes are on the crystal's structure and ground state.", "The gap in r²SCAN is typically 20 to 30% too narrow, by our tests."], "caution": "Some of these results are doubtful; see the notes after them.", "values": {"host_band_gap_eV": 7.85, "stable_charges": [2, 0], "further_charges_may_be_stable": true, "transition_levels": [{"charges": "+2/0", "above_valence_band_eV": 4.29, "below_conduction_band_eV": 3.56}]}, "structure": {"cell": {"a": 4.715, "c": 14.937}, "sites": [["Mg", "3a", 0, 0, 0], ["Sn", "3b", 0, 0, 0.5], ["B", "6c", 0, 0, 0.248], ["O", "18f", 0.0024, 0.2932, 0.2485]], "relaxed_in": "r²SCAN", "starting_structure": "a calculated one from the Materials Project"}, "ground_state": {"method": "r²SCAN", "program": "our DFT code", "energy_above_hull_meV_per_atom": 0, "magnetic_order": "none"}, "notes_on_the_results": {"notes": ["As the Fermi level rises through the gap, the defect's charge goes from +2 to 0. (+2/0) lies 4.29 eV above the valence-band top and 3.56 eV below the conduction-band bottom. It takes more than one electron at once (negative U), and there the charge +1 lies 0.29 eV higher. No negative state was found to be stable in the gap.", "Counting from the valence-band top, the study from r²SCAN's energies, in HSE06's gap of 5.8 eV, has (+2/0) at 2.83 eV. That puts (+2/0) 3.01 eV below HSE06's conduction-band bottom.", "At a charge of +2, its nearest B (at first 1.38 Å away) moves about 0.55 Å outwards. At a charge of 0, its nearest B (at first 1.38 Å away) moves about 0.1 Å inwards.", "No run was made at a negative charge, since the search stops where PBEsol shows no level of the defect's own for more electrons, so such a state isn't ruled out."]}, "run_times": {"this_property": ["Our DFT code, r²SCAN DFPT permittivity and Born charges with their ground state (10 atoms, 100 k-points, further k-points of its own for the field's response): 7 s on 16 vCPUs (AMD EPYC).", "Our DFT code, RPA@r²SCAN dielectric matrix at one q-point with its ground state (10 atoms, 9 k-points, 860 empty bands, 150 eV screening cutoff): 9 s on 4 vCPUs (AMD EPYC).", "Our DFT code, DD-RSH-CAM single point (10 atoms, 4×4×4 k-mesh): 15 s on 16 vCPUs (AMD EPYC).", "Our DFT code, DD-RSH-CAM's screened stand-in single point with band energies (10 atoms, 4×4×4 k-mesh, bands at 1 k-point): 15 s on 16 vCPUs (AMD EPYC).", "Our DFT code, r²SCAN single point (10 atoms, 100 k-points): 6 s on 4 vCPUs (AMD EPYC).", "Our DFT code, HSE06 single point with band energies (10 atoms, 4×4×4 k-mesh, bands at 1 k-point): 15 s on 16 vCPUs (AMD EPYC).", "Our DFT code, r²SCAN single point with band energies (10 atoms, 200 k-points, bands at 4 k-points): 8 s on 4 vCPUs (AMD EPYC).", "Our DFT code, r²SCAN DFPT Γ-point phonons, permittivity and Born charges with their ground state (10 atoms, 100 k-points, further k-points of its own for the field's response): 16 s on 16 vCPUs (AMD EPYC).", "pydefect, finite-size charge corrections, 8 runs: 2 to 3 s each on 4 vCPUs, summing to 21 s.", "Its runs, timed or not, include those on the perfect crystal, and the semilocal search for the defect's structures."]}}